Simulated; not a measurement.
{"property": "binding of a point defect to a dislocation", "host": "SiC", "host_structure": "zinc-blende", "dislocation": "90° Shockley partial", "burgers_vector": "1/6⟨112⟩, 1.78 Å long", "line": "⟨110⟩", "glide_plane": "{111}", "core": "C core", "form": "glide set, with the double-period reconstruction", "defect": "Si vacancy", "series": ["Substitutes for Si, and its vacancy, at the 90° Shockley partial (C core; double period) in 3C-SiC, by defect", "Si vacancy at the dislocations of 3C-SiC, by dislocation"], "definition": "The defect's energy in the perfect crystal less that at its best place found at the core, each over the same cell without it, so that a positive value means attraction. The defect is defined by the atoms added and removed, and may take any shape. The main value has the Fermi level at the middle of each method's own gap, and on each side the charge that HSE06 makes stable there, among those found. The cores' own bands keep their filling.", "cell": "A periodic cell of 576 atoms, 12.3 Å long along the line, has two straight dislocations of opposite sign, joined by a ribbon of intrinsic stacking fault. Each lies 15 Å from the nearest other, and the cell was strained to cancel its mean stress, except along the line. The two cores are chemically unlike. One dislocation takes the defect.", "method": "Plane-wave PAW DFT in our DFT code, at 0 K, with no vibrations or spin–orbit coupling. Every run has a cutoff of 330 eV (the middle of its fade, and below the program's default for many elements) and Gaussian smearing of 0.01 eV. r²SCAN relaxed the structures, at its own lattice. The values in HSE06 and a dielectric-dependent r²SCAN hybrid (15.3% exact exchange, which is 1/ε∞ in r²SCAN) are single points on those. Each supercell's energy follows our DFT code's search for lower electronic states, magnetic ones included. The reference is a perfect supercell of 576 atoms with the same length along the line. Forces are under 0.02 eV/Å, at the k-point (¼, ¼, ¼). Charged cells have Kumagai and Oba's correction, with r²SCAN's static permittivity (a mean of 9.8), and the two cells are aligned by the potential at the atoms farthest from the cores. A charge counts only where our own test finds its carriers bound to the defect, and not spread through the cell or along a core. A carrier that only a hybrid's own relaxation would trap is missed.", "search": "At the core the learned potential PET-MAD made 65 relaxations, from unlike sites and from random leaps. At each charge of the main search another learned potential relaxed 45 starts. In 140 more in all, a neighbour had filled the vacancy. DFT relaxed 33 structures: the lowest of those and some sites picked for their strain or bonding, and at other charges its own lowest and some with a bond opened. The perfect crystal was searched likewise, with 15 in DFT, some from forms that were found in another supercell.", "known_errors": "This kind of calculation missed its small check against measurements. In Si, r²SCAN binds neutral O 44% and neutral B 90% more strongly than measured, and neutral Au 53% more weakly, though measurements average over sites. A weaker check of sites, mostly against images of nitride alloys, passed with 9 of 10: in eight cases in GaN, AlN and diamond (four from one experiment) r²SCAN puts the solute on the observed side of the core, as its size alone would, and in GaN it picks the dislocation that gathers more Al, but not the one that gathers more Mg. Binding energies in other hosts, and the charge levels, are unchecked. In 15 repeats, a cell with 1.8 times the atoms changed r²SCAN's binding by 0.025 eV (3%) on average, and by up to 0.08 eV (20%) for a charged dopant in GaAs. In 5, a longer line changed it by 0.016 eV (1%) on average. In 29 random cases, two searches from different seeds, one twice as wide and neither with exchanges of atoms, gave main values within 0.05 eV in 25. For a vacancy and an interstitial in SiC they differed by 0.6 and 0.7 eV (19 and 66%). In 6 cases the energy at some charge differed by over 0.1 eV, so the other charges and the levels are less sure. On 67 bindings in 14 semiconductors, r²SCAN in VASP differed by 0.024 eV (2%) on average, and at most by 0.18 eV (43%), for Cu in InP. That leaves out five in which VASP ended in another spin state, and those in which it gave no value. In 58 tests of r²SCAN, PBEsol and RPBE on small cells, these settings gave forces within 0.5% of those at 600 eV with the default cores.", "charge": {"at_the_core": 1, "in_the_perfect_crystal": 2}, "binding_energy_eV": {"r²SCAN": 2.75, "HSE06": 2.48, "dielectric-dependent r²SCAN hybrid": 2.76}, "by_charge": {"+2": {"r²SCAN at the core": "1 C + 1 Si at 1.67–1.70 Å from the defect's middle, 0.0 μB", "r²SCAN in the perfect crystal": "3 Si + 1 C at 1.93–2.36 Å from the defect's middle, 0.0 μB", "binding_eV": {"r²SCAN": 2.47, "HSE06": 2.43}}, "+1": {"r²SCAN at the core": "1 Si + 1 C at 1.61–1.69 Å from the defect's middle, 1.0 μB", "r²SCAN in the perfect crystal": "3 Si + 1 C at 1.91–2.36 Å from the defect's middle, 1.0 μB", "binding_eV": {"r²SCAN": 2.9, "HSE06": 2.78}}, "0": {"r²SCAN at the core": "2 Si + 1 C at 1.41–1.98 Å from the defect's middle, 0.0 μB", "r²SCAN in the perfect crystal": "3 Si at 1.78–1.95 Å from the defect's middle, 2.0 μB, and metastable, as freeing carriers to a band gains 0.11 eV"}, "−1": {"r²SCAN at the core": "2 Si + 1 C at 1.29–1.97 Å from the defect's middle, 1.0 μB", "r²SCAN in the perfect crystal": "4 C at 2.05 Å from the defect's middle, 3.0 μB", "binding_eV": {"r²SCAN": 3.18, "HSE06": 3.51}}, "−2": {"r²SCAN at the core": "2 Si + 1 C at 1.53–1.93 Å from the defect's middle, 0.0 μB, but not stable while the clean core is neutral, so the core itself may hold these carriers", "r²SCAN in the perfect crystal": "not calculated"}, "−3": {"r²SCAN at the core": "3 C at 1.95–2.15 Å from the defect's middle, 1.0 μB, but not stable while the clean core is neutral, so the core itself may hold these carriers", "r²SCAN in the perfect crystal": "not calculated"}}, "charge_levels": {"about": "Transitions between the charges that count, in eV above the perfect crystal's valence edge, so with no shallow, hydrogen-like ones. HSE06 has only the charges that r²SCAN makes stable, or nearly so, in or near its gap, at the core or in the crystal. The core's are given only within the window in which the clean core stays neutral, as judged by the clean array's bands and by opening a bond to trap two carriers.", "r²SCAN": {"crystal's_gap": 1.72, "in_the_perfect_crystal": {"+2/+1": 1.01, "+1/−1": 1.52}, "window": [0.52, 1.72], "at_the_core": {"+2/+1": 0.58, "+1/0": 0.99}, "binding_eV_with_the_Fermi_level_at_the_window's_ends": [2.47, 3.22]}, "HSE06": {"crystal's_gap": 2.23, "in_the_perfect_crystal": {"+2/+1": 1.41, "+1/−1": 2.15}, "window": [0.55, 2.23], "at_the_core": {"+2/+1": 1.06, "+1/0": 1.42, "0/−1": 2.16}, "binding_eV_with_the_Fermi_level_at_the_window's_ends": [2.43, 3.51]}}, "structures_in_r²SCAN": {"about": "Of the main states. Atoms are given in Å from the middle of the defect, with z along the line, and at the core y normal to {111}. The crystal's nearest neighbours are 1.89 Å apart.", "clean_core": {"period_ang": 6.16, "in_6.16_ang_of_line": {"rings_of_3_4_5_or_7_atoms": {"5": 4, "7": 8}, "atoms_without_their_four_usual_neighbours": {"C bonded to 1 C and 3 Si": 4}}, "shortest_and_longest_bonds_ang": {"Si–C": [1.82, 2.01], "C–C": [1.68, 1.69]}, "least_and_greatest_bond_angle_deg": [92, 136]}, "at_the_core": {"ang_from_the_core's_middle": 0.5, "side": "level with its middle", "nearest_atoms": "1 Si + 1 C at 1.61–1.69 Å from the defect's middle", "moment_added_to_the_cell_muB": 1.0, "charge_correction_eV": 0.09, "shape": "An atom of the other element has filled the vacancy, which leaves an antisite and a vacancy of that element.", "atoms": ["Si 0.79 0.72 1.21", "C -1.41 0.11 0.93", "Si 0.19 0.80 -2.02", "C 0.60 -2.31 -0.59", "Si -2.34 0.80 -0.59", "C -0.87 -2.41 -0.62", "Si -1.78 -1.74 0.93", "C -1.57 0.14 -2.16", "C 2.68 0.11 0.75", "C 1.31 -2.43 0.74", "C 0.64 2.62 0.97", "Si 0.64 -1.83 2.55", "C 1.14 -0.01 3.03", "Si -1.82 -1.74 -2.15", "Si -0.33 3.29 -0.57"]}, "in_the_perfect_crystal": {"nearest_atoms": "3 Si + 1 C at 1.93–2.36 Å from the defect's middle", "moment_added_to_the_cell_muB": 0.0, "charge_correction_eV": 0.38, "shape": "An atom of the other element has filled the vacancy, which leaves an antisite and a vacancy of that element.", "atoms": ["Si -0.87 0.61 -1.61", "Si 0.03 -1.93 -0.06", "Si 1.83 0.62 -0.06", "C -1.12 0.79 1.93", "C -0.16 0.11 2.91", "C -0.92 2.27 1.60", "C -2.45 0.11 1.60", "C 0.88 -2.46 1.51", "C 2.62 0.00 1.51", "C -2.63 0.00 -1.50", "C -0.87 2.48 -1.51", "C -1.76 -2.47 0.00", "C 1.74 2.48 0.00", "C 0.90 -2.51 -1.58", "C 2.67 -0.01 -1.58", "C 0.02 -0.01 -3.11"]}}, "run_times": ["r²SCAN relaxation of the host alone in the dipole's cell, with a search for lower electronic states, in our DFT code (576 atoms): 19 s on one H100.", "a search of a defect's sites and shapes, with the learned potential PET-MAD, 2 runs (576 atoms): 190 to 239 s each on 16 vCPUs (Intel Xeon).", "r²SCAN relaxation of the defect in the dipole's cell, with a search for lower electronic states, in our DFT code, 33 runs (575 atoms): 20 to 96 s each on one H100.", "relaxations with a learned potential, and not DFT, 21 runs (575 atoms): 4 to 17 s each on one shared H100.", "HSE06 single point of the defect in the dipole's cell, with a search for lower electronic states, in our DFT code, 4 runs (575 atoms): 29 to 32 s each on one H100.", "HSE06 single point of the host alone in the dipole's cell, with a search for lower electronic states, in our DFT code (576 atoms): 29 s on one H100.", "r²SCAN relaxation of carriers that the clean core traps, in the dipole's cell, with a search for lower electronic states, in our DFT code, 2 runs (576 atoms): 24 to 63 s each on one H100.", "dielectric-dependent r²SCAN hybrid single point of the defect in the dipole's cell, with a search for lower electronic states, in our DFT code (575 atoms): 42 s on one H100.", "dielectric-dependent r²SCAN hybrid single point of the host alone in the dipole's cell, with a search for lower electronic states, in our DFT code (576 atoms): 43 s on one H100.", "r²SCAN relaxation of the host alone in the perfect supercell, with a search for lower electronic states, in our DFT code (576 atoms): 245 s on 16 vCPUs (AMD EPYC).", "r²SCAN relaxation of the defect in the perfect supercell, with a search for lower electronic states, in our DFT code, 4 runs (575 atoms): 721 to 2,283 s each on 16 vCPUs (AMD EPYC).", "r²SCAN relaxation of the defect in the perfect supercell, with a search for lower electronic states, in our DFT code, 11 runs (575 atoms): 20 to 88 s each on one H100.", "HSE06 single point of the defect in the perfect supercell, with a search for lower electronic states, in our DFT code, 2 runs (575 atoms): 31 to 32 s each on one H100.", "HSE06 single point of the host alone in the perfect supercell, with a search for lower electronic states, in our DFT code (576 atoms): 29 s on one H200.", "HSE06 single point of the defect in the perfect supercell, with a search for lower electronic states, in our DFT code (575 atoms): 42 s on one H200.", "dielectric-dependent r²SCAN hybrid single point of the defect in the perfect supercell, with a search for lower electronic states, in our DFT code (575 atoms): 38 s on one H100.", "dielectric-dependent r²SCAN hybrid single point of the host alone in the perfect supercell, with a search for lower electronic states, in our DFT code (576 atoms): 36 s on one H200."]}